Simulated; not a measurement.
{"formula": "NaTl2CaCl5", "space_group": "Cmc2_1", "property": "orbital make-up of the electronic states", "method": {"name": "r²SCAN+rVV10, with Löwdin's projections of the states", "program": "our DFT code", "known_error": "In our tests on 61 crystals, our DFT code and VASP agreed within 0.05 eV on a centre and 1 point on a share nine times in ten, but another choice of orbitals often changes a share by 10 to 60% of itself, and typically moves a centre by 0.1 eV, or by 0.3 for an early metal's d and 0.7 for a metal's p."}, "notes": ["Our DFT code projects the states on free atoms' orbitals, made orthogonal by Löwdin's method, and our own script averages over energy, so counts and shares are approximate.", "A shell's centre is the mean energy of the middle 80% of its filled states, over all its element's atoms, and its marks are the means around their 10% and 90% points. Its count includes its share of the bonds, so a formally empty shell has one too.", "Energies are from the valence-band top, and states are counted down to −17 eV. A shell may have gaps between its marks, so its centre is a mean and needn't be a level. Weight in a distant band can pull a mark far out, and the centre too.", "The shares of the highest filled and the lowest empty state are means over any states that are degenerate with them. Those within 0.3 eV can differ, since a flatter band nearby can outweigh that state.", "The rest of the states lies in shells that aren't named, such as most elements' outer s, or in no orbital, as between the atoms. Most metals' empty p shells aren't projected on, so their neighbours' counts and shares take in part of that weight.", "The empty d shell of Ca is projected on for the shares, and not for the counts.", "The d shell of Ca is wide enough to take in part of the neighbours' states, so its weight in the filled states can be too high.", "These states are calculated without spin–orbit coupling, which would split Tl 6p.", "The remaining notes are on the crystal's structure and ground state.", "Without spin–orbit coupling, the gap in r²SCAN+rVV10 of a halide of Tl or Pb is typically about 10% too narrow.", "With spin–orbit coupling a gap in r²SCAN+rVV10 is usually too narrow, so it needn't be nearer the real one than the gap without."], "caution": "The crystal's structure or ground state is in some doubt; see the notes after the results.", "values": {"filled_shells": {"Tl 6s": {"electrons_per_atom": 1.9, "centre_eV": -3.12, "lower_mark_eV": -4.6, "upper_mark_eV": -0.4}, "Tl 6p": {"electrons_per_atom": 0.8, "centre_eV": null, "lower_mark_eV": null, "upper_mark_eV": -1.4}, "Cl 3p": {"electrons_per_atom": 5.6, "centre_eV": -2.0, "lower_mark_eV": -3.1, "upper_mark_eV": -1.1}}, "shares_within_0.3_eV_of_the_valence_band_top_percent": {"Cl 3p": 61, "Tl 6s": 35, "Tl 6p": 3, "Ca 3d": 1, "the rest": 1}, "shares_within_0.3_eV_of_the_conduction_band_bottom_percent": {"Tl 6p": 80, "Cl 3p": 6, "Ca 3d": 2, "Tl 6s": 1, "the rest": 12}, "shares_of_the_highest_filled_state_percent": {"Cl 3p": 59, "Tl 6s": 38, "Tl 6p": 2, "Ca 3d": 1, "the rest": 1}, "shares_of_the_lowest_empty_state_percent": {"Tl 6p": 81, "Cl 3p": 5, "Ca 3d": 2, "the rest": 12}}, "structure": {"cell": {"a": 4.157, "b": 17.722, "c": 13.562}, "sites": [["Na", "4a", 0, 0.023, 0], ["Tl", "4a", 0, 0.3643, 0.1637], ["Tl", "4a", 0, 0.4023, 0.7783], ["Ca", "4a", 0, 0.2868, 0.4461], ["Cl", "4a", 0, 0.0094, 0.6869], ["Cl", "4a", 0, 0.1337, 0.4643], ["Cl", "4a", 0, 0.1849, 0.0753], ["Cl", "4a", 0, 0.2248, 0.8122], ["Cl", "4a", 0, 0.4358, 0.3974]], "relaxed_in": "r²SCAN+rVV10", "starting_structure": "a calculated one from the Alexandria database"}, "ground_state": {"method": "r²SCAN+rVV10", "program": "our DFT code", "energy_above_hull_meV_per_atom": 38, "magnetic_order": "none"}, "notes_on_the_results": {"notes": ["Part of Tl 6p lies far down, among the s bands, which pull its lower mark down to −14.2 eV, and can pull its centre too, which comes out at −4.63 eV, so neither is given as a value.", "The remaining notes are on the crystal's structure and ground state.", "The crystal's relaxation moved far from the starting structure."]}, "run_times": {"this_property": ["Our DFT code, r²SCAN+rVV10 single point with density of states, 2 runs (18 atoms, 108 k-points, 784-point k-mesh for the density of states): 3.4 min each on 16 vCPUs (Intel Xeon).", "Of these, the runs added for the analysis of the shells (methods run: r²SCAN+rVV10) used 54 vCPU-minutes.", "Of these, the runs added for the analysis of the band edges (methods run: r²SCAN+rVV10) used 54 vCPU-minutes.", "A calculation may also rest on runs that weren't added for it."]}}